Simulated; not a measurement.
{"formula": "KHgI3", "space_group": "Pna2_1", "property": "electric field gradients and quadrupole couplings", "method": {"name": "r²SCAN+rVV10", "program": "dft", "known_error": "These runs use's own PAW data, which differ from the ground state's."}, "notes": ["The gradients are for atoms at rest. Vzz is the tensor's principal value of largest size. A coupling is the size of eQVzz/h, for the isotope's tabulated quadrupole moment Q (Stone, IAEA, INDC(NDS)-0833, 2021). A site's number counts its element's sites in the structure's order.", "Spin–orbit coupling is left out, which can move the gradients at and beside Hg and I. In our tests it moved some heavy elements' by next to nothing, and Bi's in Bi₂Se₃ by over half.", "We haven't compared a gradient at Hg with measurement, so the known error doesn't cover it.", "The remaining notes are on the crystal's structure and ground state.", "The gap of a halide in r²SCAN+rVV10 is typically 25 to 35% too narrow, by our tests.", "With spin–orbit coupling a gap in r²SCAN+rVV10 is usually too narrow, so it needn't be nearer the real one than the gap without."], "caution": "The crystal's structure or ground state is in some doubt; see the notes after the results.", "values": {"sites": {"K": {"Vzz_1e21_V_per_m2": -0.48, "asymmetry": 0.32, "isotope": "39K", "quadrupole_coupling_size_MHz": 0.694, "highest_NQR_line_MHz": 0.353}, "Hg": {"Vzz_1e21_V_per_m2": 39.9, "asymmetry": 0.08, "Vzz_axis": "at 86° to its shortest bond (to I)", "isotope": "201Hg", "quadrupole_coupling_size_MHz": 373, "highest_NQR_line_MHz": 187}, "I1": {"Vzz_1e21_V_per_m2": 46.6, "asymmetry": 0.21, "isotope": "127I", "quadrupole_coupling_size_MHz": 775, "highest_NQR_line_MHz": 231}, "I2": {"Vzz_1e21_V_per_m2": 56.5, "asymmetry": 0.08, "isotope": "127I", "quadrupole_coupling_size_MHz": 940, "highest_NQR_line_MHz": 282}, "I3": {"Vzz_1e21_V_per_m2": 52.7, "asymmetry": 0.05, "isotope": "127I", "quadrupole_coupling_size_MHz": 876, "highest_NQR_line_MHz": 263}}}, "structure": {"cell": {"a": 8.439, "b": 8.252, "c": 11.653}, "sites": [["K", "4a", 0.1147, 0.0806, 0], ["Hg", "4a", 0.3262, 0.1412, 0.3404], ["I", "4a", -0.0558, 0.6861, 1.0063], ["I", "4a", 0.308, 0.3452, 0.8007], ["I", "4a", 0.2757, 0.3804, 0.1791]], "relaxed_in": "r²SCAN+rVV10", "starting_structure": "a calculated one from the Materials Project"}, "ground_state": {"method": "r²SCAN+rVV10", "program": "dft", "energy_above_hull_meV_per_atom": 1, "magnetic_order": "none"}, "notes_on_the_results": {"notes": ["Among the atoms of Hg, Vzz lies along 4 different directions.", "The remaining notes are on the crystal's structure and ground state.", "The crystal's relaxation moved far from the starting structure.", "The ground state's band edges weren't searched for again with spin–orbit coupling, so its gap with that may be too wide."]}, "run_times": {"this_property": ["r²SCAN+rVV10 single point with electric field gradients (20 atoms, 72 k-points): 65 s on 4 vCPUs (Intel Xeon)."]}}